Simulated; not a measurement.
{"formula": "In3GaO6", "space_group": "R-3", "property": "barrier to an ion's migration", "of": {"ion": "O", "charge": -2, "mechanism": "vacancy", "path": "the easiest that leads in all three directions"}, "method": {"name": "r²SCAN in a supercell, on paths from nudged elastic bands in the learned potential PET-MAD", "program": "The DFT code, with UPET 0.3.1 and ASE 3.30 for the paths", "known_error": "For doubly charged ions in crystals without moments we have compared only four barriers with measurements, which plain r²SCAN missed by 0.1 to 0.3 eV, three of them too low."}, "notes": ["The barrier is the least energy, above the lowest form of one isolated vacancy, at which the hops that were found join into one network in three directions. The energy to make the vacancy, its binding to other defects, and zero-point motion are left out.", "The supercell has 60 atoms and repeats every 8.9 Å, with the crystal's lattice held. The vacancy is made by removing O²⁻, against a uniform background charge, so no polaron goes with it.", "The potential's own figures, the neighbours at the saddle and the size corrections come from structures that the learned potential PET-MAD relaxed and DFT didn't. The potential was trained on r²SCAN, and has no notion of charge.", "Each energy has its own size correction, for the strain between the defect and its periodic copies, which the potential finds in a cell of 180 atoms. By a sum over point charges, the charge's interaction with its copies makes the barrier too high by about 0.6 eV divided by the static permittivity, which wasn't calculated.", "The limiting hop is that of DFT's path, and needn't be the one that sets the potential's own barrier.", "An element's sites are numbered in the order in which the structure lists them.", "The search follows a limited number of forms and hops, and can miss a lower path.", "Fixed settings of the search for hops, unless a run says otherwise: BFGS relaxes the defect's forms to 0.015 eV/Å or for 150 steps, whichever comes first. Each hop is first relaxed halfway along, in up to 5 of the roomiest ways past the atoms in between. Only hops that may bear on a barrier, and a few more, get a band, by one of those ways. Another way gets one only if its middle lies below that band's top, so a lower way can be missed. A band starts with 5 to 9 images between its ends, and has springs of 1 eV/Å² and the improved tangent. FIRE moves it to 0.3 eV/Å or for 25 steps, and then, with its top image climbing and looser limits for the others, to 0.04 eV/Å or for 80 steps. A band that passes a resting place is split there. A top image that hasn't settled is then moved on its own, by BFGS. A hop is given up if its ends relax to other places, if over 0.12 eV/Å is left on its top image, or if an atom jumps over 2.2 Å between images. In a larger cell BFGS relaxes each form and saddle to 0.01 eV/Å or for 110 steps, with a saddle kept from moving along its band. Any band still running 120 minutes into the search is stopped, and so is any relaxation at 180 minutes.", "Fixed settings of DFT's correction of a hop: it takes up to 10 quasi-Newton steps, which start from the potential's force constants and move no atom over 0.2 Å. They end once the next is predicted to change the energy by under 0.02 eV, or 0.06 after the last that is allowed, and that change is added. A saddle whose first forces reach 0.15 eV/Å (rms) is also tested by a step off it, if any step is left.", "The remaining notes are on the crystal's structure and ground state.", "The gap of an oxide of Zn, Cd, In or tetravalent Sn in r²SCAN is often half the real one."], "caution": "Some of these results are doubtful; see the notes after them.", "values": {"barrier_in_all_three_directions_eV": 0.81, "hops_calculated_in_DFT": [{"between": "O1 and O1", "length_Å": 2.69, "saddle_above_the_lowest_form_eV": 0.69}, {"between": "O1 and O2", "length_Å": 2.84, "saddle_above_the_lowest_form_eV": 0.76}, {"between": "O1 and O1", "length_Å": 2.85, "saddle_above_the_lowest_form_eV": 0.81}, {"between": "O2 and O2", "length_Å": 2.92, "saddle_above_the_lowest_form_eV": 0.9}], "energy_above_the_lowest_form_eV": {"O1": 0.0, "O2": 0.24}, "neighbours_of_the_moving_ion": {"at_the_limiting_saddle": "2 In at 1.97 Å and 5 O at 2.75 to 3.12 Å", "nearest_other_atom_there": "Ga at 3.08 Å", "nearest_In_there_had_they_not_moved": "1.69 Å", "nearest_In_when_it_is_on_its_lattice_site": "3 at 2.13 to 2.25 Å"}, "size_correction_in_the_barrier_eV": -0.1, "by_the_learned_potential_alone": {"barrier_in_all_three_directions_eV": 0.93, "energies_along_the_limiting_hop_without_size_correction_eV": [0.0, 0.25, 0.77, 1.03, 0.72, 0.23, 0.01], "limiting_hop_bows_by_Å": 0.4}}, "structure": {"cell": {"a": 8.94, "c": 10.578}, "sites": [["In", "18f", 0.0426, 0.2667, 0.2067], ["Ga", "3a", 0, 0, 0], ["Ga", "3b", 0, 0, 0.5], ["O", "18f", 0.0241, 0.2036, 0.4026], ["O", "18f", 0.0268, 0.185, 0.883]], "relaxed_in": "r²SCAN", "starting_structure": "a calculated one from the Alexandria database"}, "ground_state": {"method": "r²SCAN", "program": "dft", "energy_above_hull_meV_per_atom": 20, "magnetic_order": "none"}, "notes_on_the_results": {"notes": ["The barrier in all three directions came out 0.08 eV below that of the easiest path, which can't be so. The two calculations differ in their size corrections or in the hops that they took to DFT, and both are that unsure.", "As the potential relaxes it, without DFT, the vacancy is lowest at O1. It is 0.26 eV higher at O2.", "For the lowest vacancy, the limiting saddle, the other form and the other saddles, DFT's energy is that of a structure which the potential relaxed and DFT didn't, since DFT's forces on it were already small.", "On the potential's vacancy and saddle, r²SCAN found forces of 0.08 eV/Å (rms), for which the change from relaxing, under 0.02 eV, was only estimated.", "Of 15 candidate hops, the potential has a finished band for 9. With no correction for the cell's size, it has the limiting hop's top at 1.03 eV. The lowest hops that this calculation left to the potential are one from O1 to O1, of 2.98 Å in the ab plane, with its top at 0.69 eV; one from O2 to O2, of 2.68 Å in the ab plane, at 1.14 eV; one from O1 to O2, of 3.09 Å along ⟨2 −1 2⟩, at 1.37 eV. Those with no finished band include one from O1 to O2, of 3.46 Å, whose roughly relaxed middle lies at 1.95 eV.", "The easiest path takes 0.89 eV without a size correction, by a calculation that rests partly on structures which only the potential relaxed.", "In the supercell the potential has 0.92 eV for the saddle that limits its own easiest path, and on the same structures, with no atom moved, a second potential, PET-OMat, has 0.62 eV."]}, "run_times": {"this_property": ["The learned potential PET-MAD, relaxations and nudged elastic bands for a vacancy's hops, then single points of the smaller cell in PET-OMat (59 atoms, at least 9 paths, minima and saddles relaxed again with 179 atoms): 3.4 min on 16 vCPUs (AMD EPYC).", "The learned potential PET-MAD, finite-difference Hessian to precondition DFT's steps, 6 runs (59 atoms): 33 to 44 s each on 4 vCPUs (AMD EPYC), summing to 3.9 min.", "r²SCAN single point, 6 runs (59 atoms, 1 k-point, charged cell): 14 to 21 s each on 4 vCPUs (AMD EPYC), summing to 96 s.", "Together these used 76 vCPU-minutes."]}}